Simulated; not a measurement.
{"formula": "Sc2HfZn2", "space_group": "Cmcm", "property": "Bader charges", "method": {"name": "r²SCAN, with Bader's analysis of the density", "program": "our DFT code", "known_error": "In our tests on over 100 crystals, our DFT code's and VASP's mean charges of an element differed by 0.01 e in the median, and by about 0.3 e at most, in perchlorates, where our DFT code's match a calculation with all the electrons."}, "notes": ["Sites are numbered by element in the order of the structure's list, and are given only where an element's atoms differ by 0.05 e or more.", "A Bader charge is not an oxidation state: in a salt it's usually smaller, and in an alloy it also counts how the atoms share the space.", "Our own script averages the atoms' charges, and gives any maximum of the density on a bond between two like atoms of a non-metal or metalloid to those atoms.", "Electrons between the atoms, as in an electride, count as an atom's unless the density has a maximum there.", "The values leave out spin–orbit coupling."], "structure": {"cell": {"a": 3.325, "b": 24.379, "c": 4.725}, "sites": [["Sc", "4c", 0, 0.0462, 0.25], ["Sc", "4c", 0, 0.2362, 0.25], ["Hf", "4c", 0, 0.8524, 0.25], ["Zn", "4c", 0, 0.4492, 0.25], ["Zn", "4c", 0, 0.6419, 0.25]], "relaxed_in": "r²SCAN", "starting_structure": "a calculated one from the Alexandria database"}, "values": {"mean_charges_e": {"Sc": 1.26, "Hf": 0.31, "Zn": -1.41}, "charges_of_unlike_sites_e": {"Sc1": 1.44, "Sc2": 1.07, "Zn1": -1.36, "Zn2": -1.47}, "mean_basin_volumes_Å3": {"Sc": 13.1, "Hf": 22.9, "Zn": 23.3}}, "ground_state": {"method": "r²SCAN", "program": "our DFT code", "energy_above_hull_meV_per_atom": 83, "magnetic_order": "none"}, "run_times": {"this_property": ["Our DFT code, r²SCAN single point with Bader charges (10 atoms, 540 k-points): 75 s on 4 vCPUs (Intel Xeon)."]}}